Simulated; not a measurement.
{"formula": "PdSnS4", "space_group": "P2/m", "property": "effective masses", "method": {"name": "r²SCAN+rVV10 without spin–orbit coupling or phonons, as the bare bands' conductivity masses, averaged over each edge's carriers at 300 K", "program": "The DFT code and BoltzTraP2 26.3.1"}, "notes": ["The layers lie in the ab plane.", "A carrier's mass is the harmonic mean over directions.", "The distance to the next band is the least at one k-point, among the states within 0.1 eV of the edge.", "Coordinates of k are in the reciprocal axes of the conventional cell."], "caution": "Some of these results are doubtful; see the notes after them.", "values": {"electron_mass_mₑ": 0.49, "electron_masses_by_direction_mₑ": {"at 2° from [101]": 0.3, "at 9° from [10−1]": 0.61, "along b": 0.83}, "electron_mass_within_layers_mₑ": 0.52, "electron_density_of_states_mass_mₑ": 1.6, "effective_density_of_conduction_states_at_300_K_per_cm3": 5.1e+19, "conduction_bottom_at": "near k = (0.21, 0.25, −0.2)", "distance_to_the_next_conduction_band_eV": 0.41, "hole_mass_mₑ": 0.77, "hole_masses_by_direction_mₑ": {"at 3° from c": 0.33, "at 3° from the normal to the bc plane": 2.1, "along b": 2.4}, "hole_mass_within_layers_mₑ": 2.2, "hole_density_of_states_mass_mₑ": 1.5, "effective_density_of_valence_states_at_300_K_per_cm3": 4.5e+19, "valence_top_at": "Γ", "distance_to_the_next_valence_band_eV": 0.37}, "structure": {"cell": {"a": 6.196, "b": 3.61, "c": 5.529, "beta": 90.85}, "sites": [["Pd", "1a", 0, 0, 0], ["Sn", "1e", 0.5, 0.5, 0], ["S", "2m", 0.3192, 0, 0.2558], ["S", "2n", 0.1452, 0.5, 0.7654]], "relaxed_in": "r²SCAN+rVV10", "starting_structure": "a calculated one from the Open Quantum Materials Database"}, "ground_state": {"method": "r²SCAN+rVV10", "program": "dft", "energy_above_hull_meV_per_atom": 43, "magnetic_order": "none"}, "notes_on_the_results": {"notes": ["HSE06 puts the conduction bottom at zone-boundary point k = (0.5, 0, −0.5), so the electrons' masses may differ from these.", "The gap of these bands, 0.47 eV, is well under HSE06's with spin–orbit coupling, 0.88, so their edges may be other states than the real ones, or have other shapes.", "The remaining notes are on the crystal's structure and ground state.", "The crystal's relaxation moved far from the starting structure.", "In r²SCAN+rVV10, a gap as narrow as this crystal's is often half the real one, or less."], "on_the_method": {"known_error": "These bands' gap is far from HSE06's, which our tests don't cover, and a light band's mass can then be off by a factor of two or more."}}, "run_times": {"this_property": ["r²SCAN+rVV10 single point with band energies, 2 runs (6 atoms, 180 k-points): 8 s (bands at 1 k-point) and 12 s (bands at 124 k-points) on 4 vCPUs (AMD EPYC).", "r²SCAN+rVV10 single point with band energies, 4 runs (6 atoms, 180 k-points): from 7 s (bands at 320 k-points) to 13 s (bands at 292 k-points) on 16 vCPUs (AMD EPYC), summing to 40 s.", "BoltzTraP2, band interpolation and Boltzmann transport (6 atoms, 4 bands, 639 irreducible k-points): 9 s on 4 vCPUs (AMD EPYC).", "Together these used 13 vCPU-minutes."]}}